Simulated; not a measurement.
{"formula": "YRhPt2Ge2", "space_group": "P-3m1", "property": "optical response and colour of a metal", "method": {"name": "r²SCAN", "program": "dft", "known_error": "In our tests on 21 metals, its reflectance near 633 nm missed the measured one by 4 percentage points in the median, but by 19 to 28 in copper, TiN and AuAl₂, and in an earlier test by 38 in VN."}, "notes": ["The spectrum is that of independent particles, without local fields or spin–orbit coupling. The free electrons' damping isn't calculated, but taken as 0.1 eV. The transitions between bands are smeared by 0.1 eV, and their lifetimes, which would smooth peaks and dips, are left out.", "A reflectance is a flat surface's at normal incidence, and the colour is that of its mirror reflection in daylight. They and ε are means over polarisations. The film is free-standing and has that mean ε, and the sunlight is AM1.5G. The sphere is far smaller than the wavelength, and a value for a range is a mean over photon energy. The dip is the lowest clear local minimum from 390 to 750 nm, and its place is only rough.", "The lowest plasmon is taken as the first energy at which ε₁ rises through zero with an ε₂ under 2, or under 5 if that zero is sharp. The strongest peak of energy loss can lie far higher. Over 8 eV ε₁ often grazes zero, so the plasmon can be many eV wide, and another zero could have counted. Its energy hasn't been tested against measurement."], "structure": {"cell": {"a": 4.26, "c": 6.607}, "sites": [["Y", "1a", 0, 0, 0], ["Rh", "1b", 0, 0, 0.5], ["Pt", "2d", "1/3", "2/3", 0.2866], ["Ge", "2d", "1/3", "2/3", 0.6888]], "relaxed_in": "r²SCAN", "starting_structure": "a calculated one from the Alexandria database"}, "values": {"unscreened_plasma_energy_of_free_electrons_eV": 5.29, "least_unscreened_plasma_energy_over_polarisations_eV": 3.03, "polarisation_of_plasmon_and_onset": "across c", "lowest_plasmon_eV": 14.93, "interband_onset_eV": null, "reflectance_percent": {"450 nm": 51, "550 nm": 49, "633 nm": 57, "650 nm": 59}, "permittivity_at_633_nm": {"ε1": -4.8, "ε2": 14}, "dip_in_reflectance": {"wavelength_nm": 520, "reflectance_percent": 47}, "interband_ε2": {"0.5 eV": 26, "0.75 eV": 23, "1 eV": 31, "1.25 eV": 29, "1.5 eV": 23, "2 eV": 13, "3 eV": 9.1, "5 eV": 8.9}, "plasmonic_quality_−ε1/ε2_at_633_nm": 0.35, "colour_CIELAB": {"L*": 76, "a*": 5, "b*": 2, "C*": 5}, "sunlight_absorbed_by_an_opaque_piece_percent": 41, "daylight_through_a_10_nm_film_percent": 34, "width_of_hyperbolic_range_eV": 0.0, "absorption_of_a_small_sphere_in_water_um2_per_um3": {"400 to 700 nm": 20, "700 to 1350 nm": 4.8}, "mean_interband_ε2_from_800_to_2500_nm": 27}, "ground_state": {"method": "r²SCAN", "program": "dft", "energy_above_hull_meV_per_atom": 57, "magnetic_order": "none"}, "notes_on_the_results": {"notes": ["The free electrons' plasma energy is 5.29 eV (6.1 across c and 3.0 along c). The plasmon is given for light polarised across c, where the crystal conducts best. That polarisation's ε₁ first rises through zero at 3.09 eV, but with an ε₂ of 7.4 that is too damped to count as a plasmon. The lowest zero that is sharp, or has little loss, is the plasmon at 14.93 eV.", "Up to 8 eV, the mean ε₂ of the transitions between bands has a local peak of 33 at 1.1 eV. For light polarised across c, the ε₂ of the transitions between bands is already over 1 at 0.3 eV, the lowest energy that is looked at, so no onset is given. A clear window, in which it stays under 1 just above the plasmon, is looked for only where the plasmon lies under 5 eV.", "At 633 nm, by axis, ε is −9.1 + 14i across c and 3.8 + 14i along c. Depending on the polarisation, it reflects 64% across c and 44% along c, a contrast of 20 points.", "Between 0.5 and 5 eV, a small sphere of it in water absorbs with its most prominent peak at 2.96 eV, where its cross-section for each volume is 33 μm² per μm³ and ε is −1.5 + 7.6i for the polarisation that absorbs most. By 5 eV that cross-section has risen further, to 51. The sphere's plasmon needs ε₁ near −3.5 and a small ε₂.", "From 0.59 eV to 3.08 eV, ε₁ is negative for one polarisation and positive for another, and that is the widest of several such stretches. But to count as hyperbolic it has to be larger in size than ε₂ in both, and no such range is 0.05 eV wide. Within that stretch it comes nearest at 0.82 eV, where ε is −30 + 34i across c and 15 + 18i along c."]}, "run_times": {"this_property": ["r²SCAN single point with independent-particle optics (6 atoms, 700 k-points, 99 bands, k·p interpolation between the k-points): 84 s on 4 vCPUs (AMD EPYC)."]}}